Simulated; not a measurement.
{"molecule": "Ni(O2CH)2", "what": "The cross section and rate for the ionisation of bis(formato)nickel by electrons, with its polarisability, in the gas", "formula": "C2H2NiO4", "ligands": {"O2CH": "formato"}, "about": "Each species is calculated as one molecule in vacuum, in its lowest form found. Molecules are chosen to fill series, and some have never been made.", "series": ["The ions of M(O2CH)2, in the gas", "The ions of NiX2, in the gas"], "method": {"structure": "The lowest form found of the neutral, a triplet, from starts that the learned potential OrbMol-v2 proposed. It was relaxed in ωB97X-D3(BJ), in PySCF.", "cross_section": "The binary-encounter-Bethe (BEB) model of Kim and Rudd (Phys. Rev. A 50, 3954), a formula with no fitted constant, on the binding and kinetic energies of Hartree–Fock orbitals from PySCF 2.15.1. Those are in def2-TZVP. The level with the largest share (56%) of the orbital that ωB97X-D3(BJ)'s ion lacks is moved to ωB97M-V's vertical ionisation energy, as is any that lies above that, and the others keep Hartree–Fock's energies, which are often too deep. The rates depend strongly on those levels, so they're rougher than the peak. It's the total over all the ions that a collision gives, but leaves out excitation followed by autoionisation. Orbitals of like energies are listed together. Atoms beyond Ne have that basis uncontracted, and SBKJC core potentials, after Huo and Kim (Chem. Phys. Lett. 319, 576). Ionisation from those cores is left out.", "on_G₀W₀'s_levels": "The same sum, on ωB97X-D3(BJ)'s orbitals in that basis, with their binding energies from PySCF's G₀W₀ (density-fitted, by analytic continuation), and with no level moved. Each estimates a band of the photoelectron spectrum, without spin–orbit coupling, though beyond about 20 eV a real band often breaks up into satellites. Levels that DFT puts deeper than 40 eV only keep DFT's energies, and are marked so. A level's make-up is Löwdin's, in the free atoms' orbitals. Each spin has levels of its own, which only roughly stand for the ion's multiplets.", "dipole_and_polarisability": "ωB97M-V without its VV10 term, in PySCF, with all electrons in x2c-TZVPPall and diffuse functions. The polarisability is the electronic part alone, from the dipole in small static fields."}, "checks_against_measurements": ["On 1 measured peak cross section of a transition metal's compound, BEB on Hartree–Fock's levels is off by 0.30 Å² (2.0%), but that is too few to judge. BEB on G₀W₀'s levels is off by 9.7%.", "The rates, and the cross sections away from the peak, aren't checked.", "On 23 measured first photoelectron bands of transition metals' compounds (mostly closed shells), G₀W₀ is off by a mean of 0.25 eV (2.6%) and at most 0.7 eV, which passes the limit of 5% that was set beforehand. Their deeper levels aren't checked.", "On 16 measured polarisabilities (of hydrides, halides, three metallocenes and OsO4), ωB97M-V is off by a mean of 0.31 Å³ (3.6%), which passes the limit of 6% that was set beforehand, as do its trends. It had no case like this one, so this counts as unchecked."], "doubts": ["Some of these results are doubtful; see the notes after them."], "vertical_ionisation_energy_eV": {"ωB97M-V": 10.87, "PBE0-D3(BJ)": 10.57, "r²SCAN-D4": 10.07, "B2GP-PLYP-D3(BJ)": 11.38, "CCSD(T)": 11.1}, "Hartree–Fock_orbitals_[binding_eV,kinetic_eV,electrons]": [[12.8, 64.5, 4], [13.1, 77.8, 2], [13.4, 68.4, 2], [13.6, 59.7, 2], [14.4, 55.4, 2], [16.6, 107.6, 2], [16.8, 64.7, 2], [17.4, 192.8, 1, "moved to the ionisation energy"], [17.9, 82.6, 1], [17.9, 124.4, 1], [18.1, 71.0, 1], [18.1, 139.8, 1], [18.4, 104.7, 1], [18.5, 93.3, 1], [18.7, 129.8, 1], [19.3, 109.0, 1], [19.7, 70.3, 1], [20.0, 240.0, 1], [20.2, 94.4, 1], [20.3, 184.1, 1], [20.9, 163.2, 1], [21.9, 211.5, 2], [23.0, 48.7, 2], [23.1, 66.2, 1], [23.2, 58.7, 1], [36.4, 77.6, 4], [39.8, 67.7, 4], [86.9, 125.5, 3], [94.1, 127.5, 3], [133.5, 66.1, 1], [139.5, 66.8, 1], [310.0, 436.1, 4], [559.7, 794.4, 8]], "BEB_cross_section_Å²": {"12 eV": 0.0156, "15 eV": 0.487, "20 eV": 2.05, "30 eV": 5.29, "50 eV": 8.79, "70 eV": 10.2, "100 eV": 10.8, "200 eV": 9.87, "500 eV": 6.56, "1000 eV": 4.2}, "its_peak": {"eV": 108, "Å²": 10.9}, "BEB_rate_coefficient_for_Maxwellian_electrons_m³_per_s": {"kT = 2 eV": {"value": 6.7e-17, "with_the_methods'_highest_and_lowest_ionisation_energies": [6.4e-17, 7.2e-17]}, "kT = 3 eV": {"value": 8.2e-16, "with_the_methods'_highest_and_lowest_ionisation_energies": [8.1e-16, 8.5e-16]}, "kT = 5 eV": {"value": 7.5e-15, "with_the_methods'_highest_and_lowest_ionisation_energies": [7.4e-15, 7.6e-15]}, "kT = 10 eV": {"value": 5.1e-14, "with_the_methods'_highest_and_lowest_ionisation_energies": [5.1e-14, 5.2e-14]}}, "on_G₀W₀'s_levels": {"G₀W₀_levels_[binding_eV,kinetic_eV,electrons,make-up]": [[11.1, 106.3, 1, "84% O 2p"], [11.5, 91.3, 1, "88% O 2p"], [11.5, 98.4, 2, "82% O 2p"], [11.8, 67.7, 2, "98% O 2p"], [11.8, 80.8, 1, "93% O 2p"], [12.1, 73.1, 2, "80% O 2p"], [12.3, 68.9, 1, "76% O 2p"], [12.3, 151.9, 1, "50% Ni 3d, 34% O 2p"], [12.6, 200.8, 1, "77% Ni 3d"], [12.9, 200.8, 1, "81% Ni 3d"], [13.1, 84.4, 1, "54% O 2p"], [13.4, 127.4, 1, "40% Ni 3d, 34% O 2p"], [13.9, 199.3, 2, "72% Ni 3d"], [14.1, 215.4, 1, "84% Ni 3d"], [14.7, 177.3, 2, "58% Ni 3d, 30% O 2p"], [15.8, 53.1, 2, "58% O 2p, 34% C 2p"], [16.0, 63.0, 2, "58% O 2p, 29% C 2p"], [16.6, 65.2, 2, "74% O 2p"], [16.9, 101.6, 1, "54% O 2p, 26% Ni 3d"], [17.1, 118.8, 1, "48% O 2p, 38% Ni 3d"], [17.4, 62.0, 1, "56% O 2p"], [17.5, 71.8, 2, "55% O 2p"], [17.6, 76.4, 1, "54% O 2p"], [20.8, 47.5, 4, "24% C 2p, 22% O 2p"], [30.9, 79.1, 4, "69% O 2s, 27% C 2p"], [34.0, 68.2, 4, "55% O 2s, 24% C 2s"], [75.3, 125.2, 3, "100% Ni 3p", "DFT's"], [78.3, 126.5, 3, "100% Ni 3p", "DFT's"], [116.4, 65.9, 1, "99% Ni 3s", "DFT's"], [119.1, 66.3, 1, "99% Ni 3s", "DFT's"], [283.5, 435.5, 4, "99% C 1s", "DFT's"], [523.5, 793.8, 8, "100% O 1s", "DFT's"]], "BEB_cross_section_Å²": {"12 eV": 0.0657, "15 eV": 0.958, "20 eV": 3.08, "30 eV": 6.87, "50 eV": 10.8, "70 eV": 12.4, "100 eV": 13.0, "200 eV": 11.7, "500 eV": 7.73, "1000 eV": 4.94}, "its_peak": {"eV": 104, "Å²": 13.0}, "BEB_rate_coefficient_for_Maxwellian_electrons_m³_per_s": {"kT = 2 eV": 1.3e-16, "kT = 3 eV": 1.4e-15, "kT = 5 eV": 1.1e-14, "kT = 10 eV": 6.8e-14}, "agreement": "Its first level, at 11.11 eV, is 2% above ωB97M-V's vertical ionisation energy without its spin–orbit shift. Its peak is 20% above that on Hartree–Fock's levels, and its rate at kT = 3 eV is 67% above theirs."}, "in_ωB97M-V": {"dipole_moment_D": 0.72, "mean_polarisability_Å³": 8.45}, "atoms_in_ωB97X-D3(BJ)_Å": "Ni 0.000 0.000 0.000; O -1.550 -1.252 -0.185; C -1.381 -1.213 -1.441; O -0.435 -0.535 -1.920; H -2.057 -1.769 -2.101; O -0.226 1.982 0.429; C 1.017 2.007 0.626; O 1.691 0.939 0.511; H 1.519 2.945 0.894", "notes_on_the_results": {"doubts": ["The singlet of Ni(O2CH)2 lies too close to its triplet to be sure of its spin.", "In B2GP-PLYP-D3(BJ), Ni(O2CH)2⁺ at the neutral's structure slid away from the electronic state that it started in."]}, "run_times": ["ωB97X-D3(BJ) relaxations of a neutral species, with its vibrations, and its single points in four functionals and with spin–orbit coupling, and its ions at that structure, its Hartree–Fock orbitals and its dipole in small fields, in PySCF (9 atoms): 1,753 s on 8 vCPUs (AMD EPYC).", "ωB97X-D3(BJ) single points of a neutral and its cation, with the neutral's Hartree–Fock orbitals and G0W0 levels, in PySCF (9 atoms): 280 s on 4 vCPUs (Intel Xeon)."]}